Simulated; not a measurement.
{"formula": "NiCr2O4", "space_group": "Fd-3m", "property": "the elastic constants, and the bulk, shear and Young's moduli, in a hybrid", "method": {"name": "small strains in a hybrid, starting from the crystal as relaxed in PBE0", "program": "dft", "run_in": "PBE0", "as_run": ["The DFT code strained the relaxed crystal in PBE0. Its stresses aren't corrected for its coarse k-mesh, since we make no such correction for a magnetic insulator."], "in_general": "The crystal is strained slightly along each independent direction, in the hybrid that relaxed it and its own magnetic order. Each cell's atoms are relaxed on a coarse k-mesh, and r²SCAN's change of stress on a fine one corrects for that, except in a magnetic or correlated insulator, or where a strain nearly closes r²SCAN's gap. The moduli are Hill's means at 0 K. The DFT code relaxes the crystal and each strained cell's atoms, and gives the stresses. Our own scripts combine them and fit the constants."}, "notes": ["The DFT code strained the relaxed crystal in PBE0. Its stresses aren't corrected for its coarse k-mesh, since we make no such correction for a magnetic insulator."], "structure": {"origin_choice": 2, "cell": {"a": 8.311}, "sites": [["Ni", "8a", 0.125, 0.125, 0.125], ["Cr", "16d", 0.5, 0.5, 0.5], ["O", "32e", 0.2615, 0.2615, 0.2615]], "relaxed_in": "PBE0", "starting_structure": "a measured one from the Crystallography Open Database"}, "values": {"bulk_modulus_in_GPa": 199, "shear_modulus_in_GPa": 67, "Young's_modulus_in_GPa": 181}, "notes_on_the_results": {"notes": ["Elastic constants in GPa (atoms relaxed under strains of about 1%, averaged over magnetic domains): C₁₁ = 260, C₁₂ = 169, C₄₄ = 87.3.", "A polycrystal, by Hill's mean: bulk modulus 199 GPa, shear modulus 67.2 GPa, Young's modulus 181 GPa, Poisson's ratio 0.35."]}, "run_times": {"this_calculation": ["PBE0 relaxation in a fixed cell for the elastic constants, 9 runs (28 atoms, 24 k-points, spin-polarised): from 2.4 min (4 steps) to 8.7 min (5 steps) on 16 vCPUs, summing to 30 min."]}}